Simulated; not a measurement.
{"title": "Diffusion of Ag through NbSi₂, by Si vacancies", "series": ["Ag in silicides, on a non-metal's site", "Guests in NbSi₂, on the Si site"], "method": "Plane-wave PAW DFT in our DFT code, in a neutral periodic cell of the ideal crystal, of fixed size, at 0 K, with no zero-point energy or spin–orbit coupling. The learned potential PET-OMat-S 1.0 proposed starting structures, and gives none of the values. r²SCAN relaxed them with quicker settings: a 2×2×2 k-mesh, a smearing of 0.2 eV, coarser grids, larger cores for a host's late metals, and plane waves that fade out around 390 eV. r²SCAN's energies are single points at those structures, on a 5×5×5 mesh (interpolated from a coarser one) with that cutoff at 450 eV and a search for lower electronic and magnetic states, and are extrapolated from a smearing of 0.1 eV to none. PBEsol, RPBE and optB86b-vdW gave single points on the coarse mesh, with spin only where r²SCAN has moments and with those structures stretched to each one's own lattice, and take r²SCAN's correction for the mesh.", "search": "The potential found 28 forms and tried 78 paths between them. r²SCAN then made 18 relaxations, screened the saddles that could matter by single points, and made 11 climbing-image elastic bands, from bent starts. No saddle's vibrations were calculated. The search allows one vacancy, within 5.5 Å of the guest, and at most one host atom on a wrong site, so it leaves out clusters of vacancies. This is diffusion through the perfect lattice, while in a real film grain boundaries are often much faster.", "definitions": "The migration barrier is the highest saddle of the lowest path found on which the guest can travel without end, over the defect's lowest form. The pair has to travel as a whole, so the vacancy must also get round the guest, or leave it and come back. A binding energy is positive where the two attract. The activation energies are the highest saddle over the lone guest on its site, with and without the cost of making the vacancy, and hold at low temperature while few guests are paired. But where a vacancy costs less than the binding energy, most guests on these sites are paired in equilibrium, so the one with equilibrium vacancies counts from the pair, and equals the migration barrier. Clusters aren't allowed for. A guest that prefers another sort of site has to pay that difference too. A removed host atom goes to a reservoir at either of two limits. Each is where the host meets that pure element (body-centred cubic Nb; diamond-cubic Si) or, if that comes first, where the other element's vacancies cost nothing. Each method has its own limits, which are named as in r²SCAN. These are outer bounds, which ignore antisites, the host's other compounds and any that the guest would form. A relaxation volume is by how much the defect would swell the crystal at a fixed shape (which the bulk modulus also assumes), and directions are on the conventional cell's three axes.", "known_errors": "Against measurements, the main method's activation energies with equilibrium vacancies, taken at a pure element's chemical potential or midway between the two and not at these records' narrower limits, were 51% off on average (2.25 eV, and at worst 101% too high, for Mo in MoSi₂) for 10 cases in TiC, ZrC, NbC, NiAl, MoSi₂, TiSi₂, CoSi₂ and TiN, and 9 were too high. That misses our mark for the values. The other functionals erred alike. The cell's size and the search's limits explain a part. The rest, which wasn't tested, is probably that real samples are off stoichiometry, and diffuse by clusters of defects or along boundaries. So diffusion in a real film may be many decades faster. The barrier wasn't checked apart from the other terms. In tests, a final mesh 1.6 times as dense moved 9 barriers by 0.01 eV on average (0.4% of their size, and 0.03 eV at most), and 21 vacancies' formation energies by 0.03 eV on average (1.4% of their size, and 0.13 eV at most). Cells of twice the size moved 14 barriers by 0.09 eV on average (3.0% of their size, and 0.39 eV at most), and 12 vacancies' formation energies by 0.07 eV on average (2.3% of their size, and 0.29 eV at most). VASP in our DFT code's place moved 7 barriers by 0.01 eV on average (0.3% of their size, and 0.02 eV at most), and 4 vacancies' formation energies by 0.01 eV on average (0.3% of their size, and 0.02 eV at most). The search can miss a lower path or form. Of 53 routes that a test searched again, twice as hard and with other potentials, 4 ended with a saddle or a resting form over 0.1 eV lower, and 2 with one that much higher, by up to 23% of the barrier. Binding energies are less sure in proportion. The denser mesh moved 7 of them by 0.03 eV on average (9% of their size, and 0.06 eV at most), and the larger cells moved 10 by 0.04 eV (10%, and 0.14 eV at most).", "host": {"name": "NbSi₂", "structure": "CrSi₂ type", "space_group": "P6_222 (180)", "r²SCAN lattice constants, Å": [4.795, 4.795, 6.582], "r²SCAN bulk modulus, GPa": 185, "supercell": "162 sites, at least 13.16 Å from their images", "formation energy, eV per atom": {"r²SCAN": -0.54, "PBEsol": -0.66, "RPBE": -0.53, "optB86b-vdW": -0.53}, "r²SCAN mean Bader charges, e": {"Nb": 0.9, "Si": -0.45}, "r²SCAN chemical potentials, in eV from the pure elements'": {"Nb-rich": {"Nb": 0.0, "Si": -0.8}, "Si-rich": {"Nb": -1.61, "Si": 0.0}}}, "values": {"migration barrier, eV": {"r²SCAN": 1.01, "PBEsol": 0.91, "RPBE": 0.89, "optB86b-vdW": 0.85}, "vacancy's formation energy, eV": {"against pure Si": {"r²SCAN": 2.43, "PBEsol": 2.77, "RPBE": 2.29, "optB86b-vdW": 2.43}, "Nb-rich": {"r²SCAN": 1.63, "PBEsol": 1.78, "RPBE": 1.5, "optB86b-vdW": 1.63}, "Si-rich": {"r²SCAN": 2.43, "PBEsol": 2.77, "RPBE": 2.29, "optB86b-vdW": 2.43}}, "activation energy with equilibrium vacancies, eV": {"Nb-rich": {"r²SCAN": 2.37, "PBEsol": 2.52, "RPBE": 2.17, "optB86b-vdW": 2.31}, "Si-rich": {"r²SCAN": 3.17, "PBEsol": 3.51, "RPBE": 2.96, "optB86b-vdW": 3.11}}, "binding energy of the lowest pair, eV": {"r²SCAN": 0.27, "PBEsol": 0.17, "RPBE": 0.22, "optB86b-vdW": 0.17}, "activation energy at a fixed concentration of vacancies, eV": {"r²SCAN": 0.74, "PBEsol": 0.74, "RPBE": 0.67, "optB86b-vdW": 0.68}, "r²SCAN binding energy of a pair 5.43 Å apart, partly with the quicker settings, eV": -0.02, "the path's highest hop that moves the guest": {"in which": "the guest moves 2.27 Å", "its top over the lowest pair, eV": {"r²SCAN": 0.51, "PBEsol": 0.54, "RPBE": 0.47, "optB86b-vdW": 0.51}}, "directions": "That barrier is for travel along [0 0 1] or any equivalent. A vacancy that goes further than 5.5 Å from the guest wasn't tried, and might open more directions at that barrier.", "migration barrier in all three dimensions (an upper bound), eV": {"r²SCAN": 1.24, "PBEsol": 1.18, "RPBE": 1.12, "optB86b-vdW": 1.11}, "agreement": "r²SCAN, PBEsol, RPBE and optB86b-vdW put the migration barrier from 0.85 to 1.01 eV, a spread of 16% of r²SCAN's value."}, "rates": {"about": "Each is log₁₀ of a rate in s⁻¹, as ν exp(−E/kT) with that functional's energy. ν is 4.9 THz, the frequency in a sine-shaped well of the limiting hop's r²SCAN height, length and mass. That leaves out the entropy and the number of equivalent hops, which can add two or more decades, and an error of 0.1 eV is 0.75 decades at 400 °C.", "one pair's passages over the highest saddle": {"100 °C": {"r²SCAN": -0.9, "PBEsol": 0.5, "RPBE": 0.7, "optB86b-vdW": 1.3}, "400 °C": {"r²SCAN": 5.1, "PBEsol": 5.9, "RPBE": 6.0, "optB86b-vdW": 6.3}, "800 °C": {"r²SCAN": 7.9, "PBEsol": 8.4, "RPBE": 8.5, "optB86b-vdW": 8.7}}}, "the lowest form, in r²SCAN": {"form": "The guest is on a site of Si, 0.16 Å from its centre. Empty site: Si (2.4 Å from the guest).", "guest's nearest atoms' distances, Å": {"Si": [2.67, 2.69, 2.73, 2.83, 3.06, 3.07, 3.24, 3.4], "Nb": [2.69, 2.79, 2.8, 2.85, 2.91]}, "guest's Bader charge, e": -0.4, "guest's Bader volume, Å³": 17.3, "guest's moment, μB": 0.0, "relaxation volume, Å³": 4.9, "atoms around the guest (x y z from it, Å)": "Si -2.29 -1.36 -0.13; Si 0.09 2.68 -0.14; Nb 1.37 -0.81 2.17; Si 0.00 -1.39 -2.35; Nb 0.04 1.38 -2.42; Nb -2.44 1.37 -0.20; Si 2.48 -1.35 -0.14; Nb 0.07 -2.85 -0.14; Nb 2.55 1.39 -0.14; Si -1.10 -2.01 2.04; Si 1.17 2.00 2.02; Si -2.25 -0.08 -2.33; Si 2.48 -0.05 -2.32"}, "the highest saddle, in r²SCAN": {"on a hop in which": "an atom of Si moves 2.54 Å", "that atom's nearest atoms' distances, Å": {"Nb": [2.47, 2.49], "Si": [2.64, 2.71, 2.78], "Ag": [2.66]}, "guest's nearest atoms' distances, Å": {"Si": [2.58, 2.6, 2.66, 2.78, 2.78, 3.15, 3.29, 3.32], "Nb": [2.72, 2.75, 2.82, 2.83, 2.93]}, "guest's Bader charge, e": -0.51, "guest's Bader volume, Å³": 16.4, "guest's moment, μB": 0.0, "relaxation volume, Å³": 7.3, "atoms around the guest (x y z from it, Å)": "Si -1.14 0.65 2.22; Si 0.00 -1.39 -2.20; Si -2.38 -0.74 -0.94; Nb 0.06 1.48 -2.28; Nb 1.31 -0.69 2.31; Si 0.12 2.77 0.02; Si 2.46 -1.29 0.03; Nb 0.06 -2.82 0.02; Nb -2.39 1.52 0.10; Nb 2.54 1.45 0.03; Si -1.12 -1.97 2.18; Si 2.48 0.01 -2.15; Si 1.26 2.14 2.20"}, "path": {"about": "Energies here are r²SCAN's with the quicker settings, over form A, which is the lowest with the final ones. These hops can be repeated without end, and each round advances the guest by 2.19 Å along [0 0 1] on average.", "forms": {"A": {"energy, eV": 0.0, "form": "The guest is on a site of Si, 0.16 Å from its centre. Empty site: Si (2.4 Å from the guest)."}, "B": {"energy, eV": 0.35, "form": "The guest is on a site of Si, 0.06 Å from its centre. Empty site: Si (3.1 Å from the guest)."}, "C": {"energy, eV": 0.07, "form": "The guest is on a site of Si, 0.1 Å from its centre. Empty site: Si (2.5 Å from the guest)."}}, "hops": [{"from": "A", "to": "B", "in which": "an atom of Si moves 2.63 Å", "top, eV": 0.73}, {"from": "B", "to": "C", "in which": "an atom of Si moves 2.54 Å", "top, eV": 0.98}, {"from": "C", "to": "B", "in which": "an atom of Si moves 2.54 Å", "top, eV": 0.98}, {"from": "B", "to": "A", "in which": "an atom of Si moves 2.63 Å", "top, eV": 0.73}, {"from": "A", "to": "A", "in which": "the guest moves 2.27 Å", "top, eV": 0.52}]}, "run_times": ["r²SCAN relaxation of the perfect supercell, in our DFT code (162 atoms): 75 s on 16 vCPUs (AMD EPYC).", "r²SCAN single points at the full cutoff, on the fine mesh with a search for lower electronic states, and on the coarse mesh, in our DFT code, 11 runs (161 to 162 atoms): 35 to 43 s each on one H100.", "single points in PBEsol, RPBE, optB86b-vdW, in our DFT code, 4 runs (161 to 162 atoms): 12 to 51 s each on one H100.", "relaxations of a reference crystal or molecule in each functional, in our DFT code, 8 runs (1 to 9 atoms): 4 to 49 s each on 8 vCPUs (AMD EPYC, AMD EPYC 9755, Intel Xeon).", "a search for forms and paths with the learned potential PET-OMat-S 1.0, which only proposes structures (161 atoms): 911 s on 8 vCPUs (AMD EPYC).", "a stretch of the search for the lowest path, which is many r²SCAN relaxations and elastic bands, in our DFT code (161 atoms): 244 s on one H100.", "a search for single sites' forms with the learned potential PET-OMat-S 1.0, which only proposes structures, 2 runs (161 to 162 atoms): 47 to 357 s each on 4 vCPUs (AMD EPYC, Intel Xeon).", "r²SCAN relaxations of one site, in our DFT code, 2 runs (161 to 162 atoms): 110 to 742 s each on 8 vCPUs (AMD EPYC)."]}